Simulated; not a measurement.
{"formula": "Mn3Fe2O8", "space_group": "C2/m", "property": "orbital make-up of the electronic states", "method": {"name": "r²SCAN+U (U = 1.7 eV on Mn and 2.5 eV on Fe), with Löwdin's projections of the states", "program": "our DFT code", "known_error": "In our tests on eleven compounds of Cr to Ni, VASP's U, which acts on other orbitals than our DFT code's, gave the d states 1 to 9 points more of the valence edge, in one made the lowest empty state another band's, and moved the d states' centre up by up to 0.4 eV and the anion's p down by up to 0.6 in the five where those were compared, while another choice of orbitals often changes a share by 10 to 60% of itself."}, "notes": ["Our DFT code projects the states on free atoms' orbitals, made orthogonal by Löwdin's method, and our own script averages over energy, so counts and shares are approximate.", "A shell's centre is the mean energy of the middle 80% of its filled states, over all its element's atoms, and its marks are the means around their 10% and 90% points. Its count includes its share of the bonds, so a formally empty shell has one too.", "What a shell has below the lowest energy that is counted, as in the 2s bands of N, O and F, is left out, so its count can be short.", "Energies are from the valence-band top, and states are counted down to −12 eV. A shell may have gaps between its marks, so its centre is a mean and needn't be a level. Weight in a distant band can pull a mark far out, and the centre too.", "The U lowers the filled states of the shell that it acts on and raises the empty ones, so these figures depend on its size.", "The shares of the highest filled and the lowest empty state are means over any states that are degenerate with them. Those within 0.3 eV can differ, since a flatter band nearby can outweigh that state.", "The rest of the states lies in shells that aren't named, such as most elements' outer s, or in no orbital, as between the atoms. Most metals' empty p shells aren't projected on, so their neighbours' counts and shares take in part of that weight.", "The remaining notes are on the crystal's structure and ground state.", "In our tests on oxides, the gap in r²SCAN with a U missed measured ones by 0.5 eV on average, and was about as often too wide as too narrow.", "r²SCAN+U can choose the wrong magnetic order, or give one to a crystal that really has none."], "caution": "The crystal's structure or ground state is in some doubt; see the notes after the results.", "values": {"filled_shells": {"Mn 3d": {"electrons_per_atom": 4.8, "centre_eV": -5.41, "lower_mark_eV": -7.6, "upper_mark_eV": -2.8}, "Fe 3d": {"electrons_per_atom": 6.1, "centre_eV": -3.96, "lower_mark_eV": -6.7, "upper_mark_eV": -0.7}, "O 2p": {"electrons_per_atom": 5.0, "centre_eV": -4.66, "lower_mark_eV": -7.1, "upper_mark_eV": -2.3}}, "shares_within_0.3_eV_of_the_valence_band_top_percent": {"Fe 3d": 84, "O 2p": 9, "Mn 3d": 5, "the rest": 2}, "shares_within_0.3_eV_of_the_conduction_band_bottom_percent": {"Mn 3d": 51, "O 2p": 31, "Fe 3d": 10, "the rest": 9}, "shares_of_the_highest_filled_state_percent": {"Fe 3d": 84, "O 2p": 13, "Mn 3d": 2, "the rest": 1}, "shares_of_the_lowest_empty_state_percent": {"Mn 3d": 54, "O 2p": 28, "Fe 3d": 8, "the rest": 11}, "other_spins_edge_below_the_valence_band_top_eV": 0.96, "other_spins_edge_above_the_conduction_band_bottom_eV": 0.53, "top_and_bottom_have_opposite_spins": false}, "structure": {"cell": {"a": 9.936, "b": 5.691, "c": 4.916, "beta": 102.58}, "sites": [["Mn", "2a", 0, 0, 0], ["Mn", "4h", 0, 0.2553, 0.5], ["Fe", "4i", 0.2888, 0, 0.8884], ["O", "4i", 0.0998, 0, 0.3739], ["O", "4i", 0.3958, 0, 0.5984], ["O", "8j", 0.1135, 0.2263, 0.8698]], "relaxed_in": "r²SCAN+U (U = 1.7 eV on Mn and 2.5 eV on Fe)", "starting_structure": "a calculated one from the Alexandria database"}, "ground_state": {"method": "r²SCAN+U", "program": "our DFT code", "energy_above_hull_meV_per_atom": 73, "magnetic_order": "ferrimagnetic"}, "notes_on_the_results": {"notes": ["The remaining notes are on the crystal's structure and ground state.", "Another structure of this formula, one built by analogy with a form of Co₂Mn₃O₈, in space group Pmn2_1, lies 30 meV per atom below the crystal.", "The electrons with a U may settle in several states, and this is the lowest that a search found in this cell."]}, "run_times": {"this_property": ["Our DFT code, r²SCAN+U single point with density of states (13 atoms, 6×6×6 k-mesh, 12×12×12 k-mesh for the density of states, spin-polarised): 74 s on 16 vCPUs (Intel Xeon)."]}}